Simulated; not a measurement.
{"formula": "CaMgAu6", "space_group": "Pmm2", "property": "plasma frequency and Fermi velocity", "method": {"name": "r²SCAN", "program": "The DFT code and BoltzTraP2 26.3.1", "known_error": "In our tests on 28 metals, its plasma frequencies missed the measured ones by 13% in the median and were mostly too high, most of all in the magnets Fe and FeSn, at 1.7 and 2.6 times the measured."}, "notes": ["BoltzTraP2 interpolated the bands from 1600 irreducible k-points. The sums over the Fermi surface are at 300 K, without spin–orbit coupling. The plasma frequency is Drude's, unscreened. All electrons are taken to have one mean free path λ, which isn't calculated. Correlations that make electrons heavier are left out."], "structure": {"cell": {"a": 4.857, "b": 5.911, "c": 5.159}, "sites": [["Ca", "1a", 0, 0, 0], ["Mg", "1d", 0.5, 0.5, 0.3214], ["Au", "1b", 0, 0.5, 0.0015], ["Au", "1c", 0.5, 0, 0.353], ["Au", "2g", 0, 0.2606, 0.4947], ["Au", "2h", 0.5, 0.2585, 0.8313]], "relaxed_in": "r²SCAN", "starting_structure": "a calculated one from the Alexandria database"}, "values": {"plasma_frequency_eV": 6.29, "rms_fermi_velocity_1e5_m_per_s": 10.1, "resistivity_times_mean_free_path_1e-16_ohm_m2": 13.1, "lowest_plasma_frequency_eV": 5.82, "highest_plasma_frequency_eV": 6.73, "resistivity_times_mean_free_path_along_best_axis_1e-16_ohm_m2": 12.0, "resistivity_times_mean_free_path_along_worst_axis_1e-16_ohm_m2": 14.3}, "ground_state": {"method": "r²SCAN", "program": "dft", "energy_above_hull_meV_per_atom": 40, "magnetic_order": "none"}, "notes_on_the_results": {"notes": ["The plasma frequency is 6.73 eV along a, 6.28 along c and 5.82 along b, with a root mean square of 6.29. On their own k-mesh, these sums have 0.28 states per eV and atom at the Fermi level.", "The resistivity times λ is 12.0 × 10⁻¹⁶ Ω m² along a, 13.1 along c and 14.3 along b, with a harmonic mean of 13.1."]}, "run_times": {"this_property": ["r²SCAN single point with band energies (8 atoms, 300 k-points, bands at 96 k-points): 37 s on 4 vCPUs (AMD EPYC).", "r²SCAN single point with band energies, 7 runs (8 atoms, 300 k-points): from 12 s (bands at 240 k-points) to 26 s (bands at 800 k-points) on 16 vCPUs (AMD EPYC), summing to 2.5 min.", "BoltzTraP2, band interpolation and Boltzmann transport, 4 runs (8 atoms, 6 bands): from 8 s (96 irreducible k-points) to 21 s (1,600 irreducible k-points) on 4 vCPUs (AMD EPYC), summing to 53 s.", "Together these used 46 vCPU-minutes."]}}